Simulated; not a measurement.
{"material": "amorphous Al₀.₉Ta₀.₁O₁.₆ on 4H-SiC", "family": "amorphous insulators on GaN and silicon carbide", "design": {"channel": "4H-SiC", "host": "Al", "guest": "Ta", "share": 0.1, "nitrogen": 0}, "what": "one cell of amorphous Al₀.₉Ta₀.₁O₁.₆", "formula": "Al41Ta5O74", "method": "Quenched from the melt with the learned potential PET-MAD, which also gave the vibrations, and relaxed with its cell in r²SCAN (our DFT code). The gap with vibrations is from one snapshot, so its difference from the gap at rest is noisy. A gap is at Γ. It passes over one filled level for every 20 anions, and up to as many empty ones that are spread over fewer than ten atoms. The number of empty levels that are passed over is 3 in r²SCAN, 2 in HSE06, and in dielectric-dependent PBE0 2 at rest and 4 in the snapshot. So those four gaps may not all end on the same level. With 2 empty levels passed over in each, and the same filled ones, the gaps would be 4.51, 5.67, 7.27 and 6.77 eV. Our DFT code is version 0.2.0, and VASP is version 6.6.1, in our patched build r10. PET-MAD gives forces in two ways, as the gradient of its energy and by a quicker direct prediction, which needn't agree with it. This cell was quenched with the gradient, and the glasses in the method's own check against measurements with the direct forces. The optical permittivity is from r²SCAN in VASP.", "check_against_measurements": {"summary": "Barriers for holes were compared with 18 photoemission values from three groups, mostly of simple oxides on GaN. A change of insulator within one group's values was 0.63 eV off, against 1.03 eV for predicting no change, but among the metal oxides alone it was hardly better than predicting no change. Barriers for electrons failed the same check (1.6 eV off, no better than no change), and oxynitrides, the interface's own dipole and the other properties are unchecked.", "properties": {"barrier for holes": {"bar": "missed, with an error in a change of 0.63 eV, where 0.5 was allowed and predicting no change gives 1.03", "least_change_taken_as_resolved": "0.65 eV"}}, "failed": {"barrier for electrons": "an error in a change of 1.63 eV, against a bar of 0.50 and 1.60 for predicting no change"}}, "known_limit": "Against 12 measured cases on GaN and SiC, ten of this method's conduction edges were within about 0.8 eV, as often high as low. MgO's was about 3 eV too low, and that of an oxide of Al and Ti 1.5 eV too high. So a change in the barrier for electrons between insulators was no better than predicting none.", "caveats": ["By our own rule, a cell is partly crystallised if its cations' strongest Bragg peak is over half a perfect crystal's. Glassy ones have 0.15 to 0.4 of it, and some lie between.", "The hybrid's gaps of these glasses can miss those of real films by about 2 eV either way. Silica's is 9.9 eV against a measured 8.9 (Afanas'ev and Stesmans, 2000), and MgO's barriers on GaN are 2.3 eV for holes and 0.1 for electrons, against a measured 1.2 and 2.8 (Supardan and colleagues, 2019)."], "quench_ps": 13.8, "partly_crystallised": false, "density_g_cm3": 3.9, "optical_permittivity_zz": 2.992, "gap_ev": {"r2scan": 4.521, "hse06": 5.666, "dielectric_dependent_pbe0": 7.265, "dielectric_dependent_pbe0_with_vibrations": 6.97}, "cations": {"Al": {"anions_around": 4.585, "median_bond_angstrom": 1.817}, "Ta": {"anions_around": 6.4, "median_bond_angstrom": 1.997}}, "largest_force_left_ev_angstrom": 0.02, "structure_from_learned_potential": {"lattice_angstrom": [[11.123, 0.0, 0.0], [0.0, 11.123, 0.0], [0.0, 0.0, 11.123]], "sites_fractional": [["O", 0.8398, 0.0334, 0.1932], ["Al", 0.0302, 0.4631, 0.627], ["Al", 0.182, 0.4135, 0.0998], ["Al", 0.4767, 0.9556, 0.1362], ["Ta", 0.674, 0.5606, 0.9833], ["O", 0.2482, 0.8101, 0.3156], ["O", 0.2144, 0.2744, 0.7451], ["O", 0.3396, 0.0507, 0.7761], ["O", 0.4116, 0.7877, 0.1416], ["Al", 0.4585, 0.5744, 0.8013], ["O", 0.9269, 0.8226, 0.5316], ["Al", 0.864, 0.6768, 0.1268], ["O", 0.5526, 0.2951, 0.1529], ["O", 0.8477, 0.6336, 0.9785], ["Al", 0.5885, 0.0012, 0.4242], ["Al", 0.6015, 0.0021, 0.9347], ["O", 0.8453, 0.2434, 0.0221], ["Al", 0.0042, 0.1893, 0.998], ["O", 0.3485, 0.0204, 0.5672], ["Al", 0.678, 0.2206, 0.0779], ["O", 0.8177, 0.9651, 0.7258], ["O", 0.3442, 0.4754, 0.0983], ["O", 0.9641, 0.0318, 0.9907], ["O", 0.8518, 0.6751, 0.7286], ["O", 0.1741, 0.8799, 0.5329], ["O", 0.5992, 0.0761, 0.0764], ["Al", 0.7935, 0.1113, 0.3231], ["O", 0.4232, 0.3249, 0.34], ["Al", 0.5274, 0.3097, 0.8537], ["O", 0.5444, 0.469, 0.887], ["O", 0.7778, 0.2191, 0.7174], ["O", 0.4602, 0.9958, 0.3038], ["Al", 0.2824, 0.5713, 0.5602], ["O", 0.5475, 0.6167, 0.6758], ["O", 0.0336, 0.3383, 0.0878], ["O", 0.657, 0.2588, 0.9219], ["O", 0.973, 0.2358, 0.846], ["O", 0.402, 0.2743, 0.9511], ["Al", 0.3716, 0.6311, 0.0637], ["Al", 0.1953, 0.6355, 0.2871], ["O", 0.2934, 0.3987, 0.5367], ["O", 0.1928, 0.4195, 0.9371], ["Ta", 0.8767, 0.3708, 0.1582], ["Al", 0.1634, 0.5266, 0.8145], ["Al", 0.058, 0.8293, 0.4297], ["O", 0.7364, 0.9403, 0.3983], ["Al", 0.4754, 0.0248, 0.685], ["Al", 0.3941, 0.8336, 0.8577], ["Al", 0.5912, 0.2976, 0.3116], ["O", 0.2806, 0.5582, 0.3989], ["O", 0.9739, 0.4842, 0.4883], ["O", 0.1171, 0.8644, 0.064], ["O", 0.1493, 0.5648, 0.6464], ["Al", 0.7551, 0.9256, 0.1191], ["O", 0.4727, 0.2832, 0.711], ["O", 0.5897, 0.0644, 0.7955], ["Al", 0.2225, 0.1222, 0.1187], ["Al", 0.8985, 0.8263, 0.6882], ["O", 0.9326, 0.5541, 0.1947], ["O", 0.2306, 0.8505, 0.8234], ["O", 0.6393, 0.1498, 0.3687], ["O", 0.7883, 0.4607, 0.8556], ["Al", 0.9133, 0.5745, 0.8471], ["Al", 0.2515, 0.2738, 0.8988], ["O", 0.5304, 0.6093, 0.0746], ["Al", 0.7096, 0.0854, 0.689], ["Al", 0.4124, 0.3339, 0.102], ["O", 0.058, 0.6814, 0.3612], ["O", 0.0277, 0.9386, 0.319], ["O", 0.5546, 0.6748, 0.3361], ["O", 0.0928, 0.0642, 0.6911], ["Ta", 0.2687, 0.3782, 0.3623], ["O", 0.6178, 0.8711, 0.1663], ["Al", 0.8801, 0.9658, 0.8781], ["O", 0.3124, 0.9934, 0.1257], ["Al", 0.1037, 0.8007, 0.915], ["Al", 0.9847, 0.3091, 0.4422], ["O", 0.9845, 0.8558, 0.8224], ["Ta", 0.2243, 0.9662, 0.6846], ["O", 0.7134, 0.6493, 0.1669], ["O", 0.7454, 0.9363, 0.9568], ["O", 0.1693, 0.165, 0.9736], ["Al", 0.9413, 0.5651, 0.3583], ["O", 0.1634, 0.4724, 0.2474], ["Al", 0.3388, 0.3467, 0.6758], ["Al", 0.5605, 0.7258, 0.1891], ["O", 0.8056, 0.6547, 0.3901], ["Al", 0.5008, 0.7592, 0.5896], ["O", 0.33, 0.4923, 0.7509], ["Al", 0.2537, 0.8366, 0.1514], ["O", 0.3802, 0.6771, 0.902], ["O", 0.0219, 0.3035, 0.5987], ["O", 0.2279, 0.6713, 0.133], ["O", 0.8866, 0.8291, 0.1316], ["Al", 0.0766, 0.0978, 0.3397], ["O", 0.2307, 0.0587, 0.3636], ["O", 0.7385, 0.4376, 0.0884], ["Al", 0.0632, 0.217, 0.7208], ["O", 0.47, 0.8597, 0.72], ["O", 0.6587, 0.4312, 0.353], ["O", 0.4735, 0.9173, 0.9646], ["O", 0.355, 0.7025, 0.5819], ["Al", 0.7775, 0.8004, 0.4624], ["O", 0.009, 0.4666, 0.7805], ["O", 0.7632, 0.2473, 0.2219], ["Al", 0.8085, 0.2948, 0.8535], ["O", 0.648, 0.686, 0.8686], ["O", 0.6817, 0.7725, 0.5891], ["Al", 0.9905, 0.9588, 0.1484], ["O", 0.4909, 0.8715, 0.474], ["O", 0.2715, 0.2728, 0.1603], ["O", 0.5975, 0.0511, 0.5797], ["Al", 0.6905, 0.675, 0.7165], ["O", 0.914, 0.3823, 0.3212], ["Ta", 0.3323, 0.934, 0.4092], ["Al", 0.675, 0.5798, 0.3253], ["O", 0.1348, 0.2693, 0.3851], ["O", 0.0829, 0.6459, 0.8893], ["O", 0.9331, 0.1567, 0.3997], ["O", 0.0756, 0.1052, 0.1772]]}, "structure_after_r2scan": {"lattice_angstrom": [[11.285, -0.173, 0.039], [-0.173, 10.719, -0.085], [0.039, -0.085, 11.251]], "sites_fractional": [["O", 0.8434, 0.0223, 0.2047], ["Al", 0.0247, 0.4471, 0.6359], ["Al", 0.1909, 0.4089, 0.1003], ["Al", 0.4839, 0.9593, 0.1303], ["Ta", 0.6646, 0.5543, 0.9802], ["O", 0.2585, 0.8075, 0.3104], ["O", 0.2168, 0.2551, 0.7553], ["O", 0.3378, 0.0402, 0.7903], ["O", 0.4174, 0.7892, 0.1375], ["Al", 0.4716, 0.5753, 0.8009], ["O", 0.9231, 0.8292, 0.5377], ["Al", 0.8571, 0.6763, 0.1237], ["O", 0.5427, 0.3105, 0.1663], ["O", 0.8242, 0.6402, 0.9765], ["Al", 0.59, 0.0076, 0.4291], ["Al", 0.6071, 0.0229, 0.9365], ["O", 0.8968, 0.3088, 0.9716], ["Al", 0.0234, 0.2034, 0.9802], ["O", 0.3508, 0.0158, 0.5719], ["Al", 0.6631, 0.2445, 0.0889], ["O", 0.8164, 0.9892, 0.7225], ["O", 0.3463, 0.4673, 0.0756], ["O", 0.9628, 0.0503, 0.0132], ["O", 0.8389, 0.6974, 0.7319], ["O", 0.1711, 0.8521, 0.5222], ["O", 0.5892, 0.0916, 0.0807], ["Al", 0.7938, 0.1034, 0.3271], ["O", 0.4208, 0.319, 0.3667], ["Al", 0.5373, 0.2788, 0.8455], ["O", 0.5369, 0.4489, 0.8809], ["O", 0.7686, 0.247, 0.7148], ["O", 0.467, 0.0015, 0.3045], ["Al", 0.2825, 0.5712, 0.5928], ["O", 0.5423, 0.6262, 0.6642], ["O", 0.0493, 0.3151, 0.1137], ["O", 0.6689, 0.2591, 0.9312], ["O", 0.9842, 0.1585, 0.8245], ["O", 0.4139, 0.241, 0.9475], ["Al", 0.3717, 0.6298, 0.0559], ["Al", 0.204, 0.6351, 0.2975], ["O", 0.2683, 0.3758, 0.5453], ["O", 0.1611, 0.4365, 0.9493], ["Ta", 0.8905, 0.3741, 0.1455], ["Al", 0.1163, 0.5258, 0.8376], ["Al", 0.046, 0.8204, 0.4325], ["O", 0.7354, 0.949, 0.4049], ["Al", 0.4691, 0.0568, 0.6883], ["Al", 0.3949, 0.8415, 0.8597], ["Al", 0.5735, 0.3032, 0.3257], ["O", 0.2743, 0.5602, 0.4275], ["O", 0.9697, 0.478, 0.4993], ["O", 0.1225, 0.8684, 0.0641], ["O", 0.1469, 0.5469, 0.6777], ["Al", 0.766, 0.9307, 0.1035], ["O", 0.4547, 0.2463, 0.7099], ["O", 0.5863, 0.0926, 0.7994], ["Al", 0.2248, 0.1187, 0.1231], ["Al", 0.8951, 0.8503, 0.6931], ["O", 0.9325, 0.5561, 0.1861], ["O", 0.2287, 0.8384, 0.8275], ["O", 0.6454, 0.1591, 0.3626], ["O", 0.7598, 0.4828, 0.8362], ["Al", 0.8909, 0.5928, 0.8411], ["Al", 0.2901, 0.1712, 0.8687], ["O", 0.5285, 0.6058, 0.0719], ["Al", 0.7084, 0.1013, 0.6872], ["Al", 0.4116, 0.3249, 0.0882], ["O", 0.0591, 0.6708, 0.3618], ["O", 0.024, 0.93, 0.3251], ["O", 0.553, 0.6751, 0.331], ["O", 0.1204, 0.0284, 0.6682], ["Ta", 0.2669, 0.3736, 0.3757], ["O", 0.6267, 0.8741, 0.1512], ["Al", 0.8973, 0.0167, 0.872], ["O", 0.3213, 0.9948, 0.1289], ["Al", 0.0919, 0.8163, 0.9152], ["Al", 0.9812, 0.3082, 0.4426], ["O", 0.9826, 0.8839, 0.8239], ["Ta", 0.2414, 0.9157, 0.6656], ["O", 0.712, 0.6453, 0.1728], ["O", 0.7538, 0.9726, 0.9494], ["O", 0.1802, 0.1544, 0.9762], ["Al", 0.9381, 0.555, 0.3607], ["O", 0.1856, 0.4711, 0.2523], ["Al", 0.3327, 0.3361, 0.6776], ["Al", 0.5632, 0.7262, 0.1855], ["O", 0.808, 0.6574, 0.3912], ["Al", 0.4953, 0.7717, 0.5969], ["O", 0.3604, 0.4925, 0.7167], ["Al", 0.2575, 0.8348, 0.1469], ["O", 0.384, 0.6769, 0.899], ["O", 0.0262, 0.2847, 0.6006], ["O", 0.2332, 0.6659, 0.1354], ["O", 0.8921, 0.83, 0.112], ["Al", 0.0776, 0.0943, 0.3488], ["O", 0.2308, 0.059, 0.3811], ["O", 0.7367, 0.4278, 0.0773], ["Al", 0.0793, 0.1809, 0.7045], ["O", 0.4692, 0.877, 0.7224], ["O", 0.6635, 0.4302, 0.3573], ["O", 0.4821, 0.9257, 0.962], ["O", 0.3356, 0.7287, 0.6102], ["Al", 0.7775, 0.8066, 0.4679], ["O", 0.9716, 0.461, 0.782], ["O", 0.7852, 0.2392, 0.1898], ["Al", 0.7997, 0.3242, 0.8474], ["O", 0.6234, 0.6785, 0.8608], ["O", 0.679, 0.7872, 0.59], ["Al", 0.9928, 0.9628, 0.1524], ["O", 0.4903, 0.8724, 0.4736], ["O", 0.2823, 0.2682, 0.1654], ["O", 0.5945, 0.0673, 0.5817], ["Al", 0.6824, 0.6855, 0.7134], ["O", 0.9208, 0.3864, 0.317], ["Ta", 0.339, 0.9373, 0.4015], ["Al", 0.675, 0.5837, 0.3254], ["O", 0.1266, 0.2662, 0.3832], ["O", 0.0429, 0.6597, 0.8872], ["O", 0.9286, 0.1524, 0.4031], ["O", 0.0918, 0.0928, 0.1936]]}, "run_times": ["r²SCAN and HSE06 on the channel's crystal in our DFT code (8 atoms): 8 s on 16 vCPUs (Intel Xeon).", "melt and quench of the insulator on the channel with PET-MAD, 10 runs (289 atoms): 625 to 1,471 s each on 16 vCPUs (AMD EPYC, Intel Xeon).", "r²SCAN relaxation of the stack in our DFT code, 10 runs (385 atoms): 147 to 243 s each on 16 vCPUs (AMD EPYC).", "melt, quench and vibrations of the glass with PET-MAD, on its energy's gradient, 6 runs (120 atoms): 2,343 to 4,882 s each on 4 vCPUs (AMD EPYC, Intel Xeon).", "r²SCAN relaxation of the glass in our DFT code, 6 runs (120 atoms): 90 to 386 s each on 16 vCPUs (AMD EPYC, Intel Xeon).", "levels of the glass in our DFT code, once with HSE06 and twice with dielectric-dependent PBE0, 6 runs (120 atoms): 142 to 368 s each on 16 vCPUs (AMD EPYC)."]}